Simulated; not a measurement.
{"formula": "Rb6RuF12", "space_group": "R-3", "property": "effective masses", "method": {"name": "r²SCAN without spin–orbit coupling or phonons, as the bare bands' conductivity masses, averaged over each edge's carriers at 300 K", "program": "The DFT code and BoltzTraP2 26.3.1", "known_error": "Our tests don't cover masses that fail their checks, or that are from a gap under 0.1 eV."}, "notes": ["Carrier masses, by BoltzTraP2 on the DFT code's bands in r²SCAN without spin–orbit coupling, whose gap is 0.07 eV. They are averaged over the carriers in all of a band edge's valleys at 300 K, with one relaxation time. Below, k is in the reciprocal axes of the conventional cell. The figures in these notes are only a guide, and aren't given as values.", "Values are capped at 50 mₑ. A heavier mass is only rough, and the interpolation's noise can make it far too light.", "The remaining notes are on the crystal's structure and ground state.", "r²SCAN can choose the wrong magnetic order, or give one to a crystal that really has none."], "caution": "Some of these results are doubtful; see the notes after them.", "values": {"electron_mass_mₑ": null, "hole_mass_mₑ": null}, "structure": {"cell": {"a": 12.033, "c": 11.03}, "sites": [["Rb", "18f", 0.0272, 0.2352, 0.6441], ["Ru", "3a", 0, 0, 0], ["F", "18f", 0.0208, 0.2266, 0.3962], ["F", "18f", 0.0204, 0.1366, 0.9031]], "relaxed_in": "r²SCAN", "starting_structure": "a calculated one from the Alexandria database"}, "ground_state": {"method": "r²SCAN", "program": "dft", "energy_above_hull_meV_per_atom": 70, "magnetic_order": "ferromagnetic", "kind_of_order_is_decided_in_this_method": false}, "notes_on_the_results": {"notes": ["Electrons, whose edge lies at Γ: 1900 mₑ in the ab plane and 4000 along c, with a harmonic mean of 2300. Their band comes within 0.02 eV of that edge at the zone-boundary point k = (0.5, 0.5, 0), where the gap counts as direct. Their density-of-states mass, that of one band with both spins which would hold as many carriers as all their valleys do, is 16.8 mₑ. At the edge's own wavevector, the next band of its spin lies 1.06 eV higher. Among the states within 0.1 eV of the edge, that vertical distance falls to about 1.05 eV. The other spin's edge lies about 3.19 eV higher.", "Holes, whose edge lies at the zone-boundary point k = (0.5, 0.5, 0): 25.0 mₑ in the ab plane and 240 along c, with a harmonic mean of 35.6. Their density-of-states mass, that of one band with both spins which would hold as many carriers as all their valleys do, is 17.1 mₑ. At the edge's own wavevector, the next band of its spin lies 0.06 eV lower. Among the states within 0.1 eV of the edge, that vertical distance falls to zero. The other spin's edge lies about 0.44 eV lower.", "With a gap under 0.1 eV the masses are unsure, since a slight error in the levels could close it, or change a light mass greatly.", "A check of the slopes at some points suggests that the interpolation makes the holes about 12% too heavy.", "The remaining notes are on the crystal's structure and ground state.", "The magnetic order is undecided, since the lowest states are too close to rank with confidence.", "The Ru ions lie on a symmetry axis and, by a rough count from the net moment, may have their d level partly filled. Uniform strains that split it led to no clearly lower state, but no run started from a Jahn–Teller distortion that alternates from ion to ion. So r²SCAN could have missed a gap that needs such a distortion, or an order of the orbitals or charges.", "Without a U, the gap in r²SCAN of a compound with moments on an open d shell can be several times too narrow.", "The ground state leaves out spin–orbit coupling, which is strong on Ru, and can change or remove the moments, and with them the order and any gap."]}, "run_times": {"this_property": ["r²SCAN single point with band energies, 4 runs (19 atoms, 224 k-points, spin-polarised): from 44 s (bands at 136 k-points) to 2.9 min (bands at 320 k-points) on 16 vCPUs (Intel Xeon), summing to 6.5 min.", "BoltzTraP2, band interpolation and Boltzmann transport (19 atoms, 16 bands, 122 irreducible k-points): 5 s on 4 vCPUs (Intel Xeon).", "Together these used 1.7 vCPU-hours."]}}